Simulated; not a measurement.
{"formula": "MgAg4Al3", "space_group": "C2/m", "property": "optical response and colour of a metal", "method": {"name": "r²SCAN", "program": "dft", "known_error": "In our tests on 21 metals, its reflectance near 633 nm missed the measured one by 4 percentage points in the median, but by 19 to 28 in copper, TiN and AuAl₂, and in an earlier test by 38 in VN."}, "notes": ["The spectrum is that of independent particles, without local fields or spin–orbit coupling. The free electrons' damping isn't calculated, but taken as 0.1 eV. The transitions between bands are smeared by 0.1 eV, and their lifetimes, which would smooth peaks and dips, are left out.", "A reflectance is a flat surface's at normal incidence, and the colour is that of its mirror reflection in daylight. They and ε are means over polarisations. The film is free-standing and has that mean ε, and the sunlight is AM1.5G. The sphere is far smaller than the wavelength, and a value for a range is a mean over photon energy. The dip is the lowest clear local minimum from 390 to 750 nm, and its place is only rough.", "r²SCAN puts the filled d bands of Ag too high, so any transitions from them begin too low, in a true metal by some tenths of an eV.", "The lowest plasmon is taken as the first energy at which ε₁ rises through zero with an ε₂ under 2, or under 5 if that zero is sharp. The strongest peak of energy loss can lie far higher. Over 8 eV ε₁ often grazes zero, so the plasmon can be many eV wide, and another zero could have counted. Its energy hasn't been tested against measurement."], "values": {"unscreened_plasma_energy_of_free_electrons_eV": 5.82, "least_unscreened_plasma_energy_over_polarisations_eV": 4.74, "polarisation_of_plasmon_and_onset": "in the direction in which the crystal conducts best", "lowest_plasmon_eV": 11.99, "interband_onset_eV": null, "reflectance_percent": {"450 nm": 70, "550 nm": 67, "633 nm": 66, "650 nm": 65}, "permittivity_at_633_nm": {"ε1": -9.1, "ε2": 31}, "dip_in_reflectance": {"wavelength_nm": 660, "reflectance_percent": 65}, "interband_ε2": {"0.5 eV": 51, "0.75 eV": 42, "1 eV": 48, "1.25 eV": 40, "1.5 eV": 35, "2 eV": 30, "3 eV": 15, "5 eV": 2.3}, "plasmonic_quality_−ε1/ε2_at_633_nm": 0.3, "colour_CIELAB": {"L*": 86, "a*": 0, "b*": -2, "C*": 2}, "sunlight_absorbed_by_an_opaque_piece_percent": 30, "daylight_through_a_10_nm_film_percent": 14, "width_of_hyperbolic_range_eV": 0.0, "absorption_of_a_small_sphere_in_water_um2_per_um3": {"400 to 700 nm": 9.8, "700 to 1350 nm": 3.7}, "mean_interband_ε2_from_800_to_2500_nm": 43}, "structure": {"cell": {"a": 12.814, "b": 4.53, "c": 4.987, "beta": 111.35}, "sites": [["Mg", "2a", 0, 0, 0], ["Ag", "4i", 0.1253, 0, 0.58], ["Ag", "4i", 0.3657, 0, 0.8023], ["Al", "2d", 0, 0.5, 0.5], ["Al", "4i", 0.2543, 0, 0.182]], "relaxed_in": "r²SCAN", "starting_structure": "a calculated one from the Alexandria database"}, "ground_state": {"method": "r²SCAN", "program": "dft", "energy_above_hull_meV_per_atom": 39, "magnetic_order": "none"}, "notes_on_the_results": {"notes": ["The free electrons' plasma energy is 5.82 eV (6.5 along b, 6.1 at 4° from c and 4.7 nearly perpendicular to the bc plane). The plasmon is given for light polarised in the direction in which the crystal conducts best. That polarisation's ε₁ first rises through zero at 1.40 eV, but with an ε₂ of 32 that is too damped to count as a plasmon. The lowest zero that is sharp, or has little loss, is the plasmon at 11.99 eV.", "For light polarised in the direction in which the crystal conducts best, the ε₂ of the transitions between bands is already over 1 at 0.3 eV, the lowest energy that is looked at, so no onset is given. A clear window, in which it stays under 1 just above the plasmon, is looked for only where the plasmon lies under 5 eV.", "At 633 nm, by axis, ε is −18 + 31i at 11° from c, −5.6 + 34i along b and −3.6 + 27i at 10° from a. Depending on the polarisation, the reflectance runs from 61 to 72%, a contrast of 12 points by the unrounded values.", "The absorption of a small sphere of it in water has no strong, clear peak between 0.5 and 5 eV, but rises to 220 μm² per μm³ by 5 eV. The sphere's plasmon needs ε₁ near −3.5 and a small ε₂.", "From 0.70 eV to 0.90 eV, ε₁ is negative for one polarisation and positive for another, and that is the widest of several such stretches. But to count as hyperbolic it has to be larger in size than ε₂ in both, and no such range is 0.05 eV wide. Within that stretch it comes nearest at 0.80 eV, where ε is −35 + 30i along b and 8.2 + 66i at 6° from a."]}, "run_times": {"this_property": ["r²SCAN single point with independent-particle optics (8 atoms, 480 k-points, 240-point k-mesh for the optics, 90 bands, k·p interpolation between the k-points): 76 s on 4 vCPUs (AMD EPYC)."]}}